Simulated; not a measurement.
{"formula": "Na2HgCdF6", "space_group": "P2_1/c", "property": "Bader charges", "method": {"name": "r²SCAN, with Bader's analysis of the density", "program": "our DFT code", "known_error": "In our tests on over 100 crystals, our DFT code's and VASP's mean charges of an element differed by 0.01 e in the median, and by about 0.3 e at most, in perchlorates, where our DFT code's match a calculation with all the electrons."}, "notes": ["A Bader charge is not an oxidation state: in a salt it's usually smaller, and in an alloy it also counts how the atoms share the space.", "Our own script averages the atoms' charges, and gives any maximum of the density on a bond between two like atoms of a non-metal or metalloid to those atoms.", "The values leave out spin–orbit coupling.", "The remaining notes are on the crystal's structure and ground state.", "The gap of a halide in r²SCAN is typically 25 to 35% too narrow, by our tests."], "values": {"mean_charges_e": {"Na": 0.91, "Hg": 1.31, "Cd": 1.49, "F": -0.77}, "mean_basin_volumes_Å3": {"Na": 8.6, "Hg": 18.8, "Cd": 14.3, "F": 15.5}}, "structure": {"cell": {"a": 5.754, "b": 5.989, "c": 10.017, "beta": 123.9}, "sites": [["Na", "4e", 0.2218, 0.0523, 0.7275], ["Hg", "2a", 0, 0, 0], ["Cd", "2d", 0.5, 0, 0.5], ["F", "4e", 0.1231, 0.1719, 0.4546], ["F", "4e", 0.219, 0.699, 0.4006], ["F", "4e", 0.4009, 0.0956, 0.2595]], "relaxed_in": "r²SCAN", "starting_structure": "a calculated one from the Alexandria database"}, "ground_state": {"method": "r²SCAN", "program": "our DFT code", "energy_above_hull_meV_per_atom": 31, "magnetic_order": "none"}, "run_times": {"this_property": ["Our DFT code, r²SCAN single point with Bader charges (20 atoms, 140 k-points): 12 s on 16 vCPUs (Intel Xeon)."]}}